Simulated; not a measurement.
{"formula": "CaLaON", "space_group": "Pmma", "property": "effective masses", "method": {"name": "r²SCAN without spin–orbit coupling or phonons, as the bare bands' conductivity masses, averaged over each edge's carriers at 300 K", "program": "The DFT code and BoltzTraP2 26.3.1", "known_error": "In our tests against HSE06 with spin–orbit coupling, r²SCAN's mean masses were 8% off for the electrons of 12 semiconductors and 13% off for the holes of nine, which were mostly too light."}, "notes": ["A carrier's mass is the harmonic mean over directions.", "The distance to the next band is the least at one k-point, among the states within 0.1 eV of the edge.", "Coordinates of k are in the reciprocal axes of the conventional cell.", "The remaining notes are on the crystal's structure and ground state.", "The gap in r²SCAN is typically 20 to 30% too narrow, by our tests."], "values": {"electron_mass_mₑ": 0.69, "electron_masses_by_direction_mₑ": {"along a": 0.53, "along c": 0.78, "along b": 0.86}, "electron_density_of_states_mass_mₑ": 1.1, "effective_density_of_conduction_states_at_300_K_per_cm3": 3e+19, "conduction_bottom_at": "near k = (0, 0.33, 0)", "distance_to_the_next_conduction_band_eV": 0.45, "hole_mass_mₑ": 2.4, "hole_masses_by_direction_mₑ": {"along b": 1.7, "along a": 2.1, "along c": 4.8}, "hole_density_of_states_mass_mₑ": 3.2, "effective_density_of_valence_states_at_300_K_per_cm3": 1.5e+20, "valence_top_at": "near k = (0, 0.4, 0)", "distance_to_the_next_valence_band_eV": 0.22}, "structure": {"cell": {"a": 5.07, "b": 4.068, "c": 7.424}, "sites": [["Ca", "2e", 0.25, 0, 0.1512], ["La", "2f", 0.25, 0.5, 0.6742], ["O", "2f", 0.25, 0.5, 0.3317], ["N", "2e", 0.25, 0, 0.8321]], "relaxed_in": "r²SCAN", "starting_structure": "a calculated one from the Open Quantum Materials Database"}, "ground_state": {"method": "r²SCAN", "program": "dft", "energy_above_hull_meV_per_atom": 129, "magnetic_order": "none"}, "run_times": {"this_property": ["r²SCAN single point with band energies, 3 runs (8 atoms, 72 k-points): from 6 s (bands at 2 k-points) to 12 s (bands at 72 k-points) on 4 vCPUs (Intel Xeon), summing to 26 s.", "r²SCAN single point with band energies, 4 runs (8 atoms, 72 k-points): from 5 s (bands at 246 k-points) to 11 s (bands at 320 k-points) on 16 vCPUs, summing to 29 s.", "BoltzTraP2, band interpolation and Boltzmann transport (8 atoms, 4 bands, 541 irreducible k-points): 22 s on 4 vCPUs (Intel Xeon).", "Together these used 11 vCPU-minutes."]}}